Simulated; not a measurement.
{"series": "Ga on Zn's site in different crystals", "what_changes": "the host, in order of its band gap", "about": "These values are gathered from the members' own records, and the series may have further members that aren't given here. A pair of members is compared in the methods that have both. The methods disagree on it if two put it in opposite orders, each by more than any stated margin, and it's otherwise too close to tell if one is within that margin. Signs are counted likewise. A percentage is null where the mean size is within the margin. Agreement between methods doesn't show that they're right.", "quantities": [{"quantity": "the donor level, at which it stops being positive, in eV below the conduction-band bottom", "methods_and_checks": ["Each member is one guest atom in a supercell at one k-point, corrected for the cell's size, and usually by a larger cell in r²SCAN, which in narrow gaps has four. With VASP its structures were searched for in PBEsol and relaxed in r²SCAN, with rVV10 where that is named. The hybrids HSE06 and DD-RSH-CAM, in our DFT code, start mainly from those and from each other's, and r²SCAN's levels are set against HSE06's band edges, so the three aren't independent. Spin–orbit coupling is left out. Where an element has several sites, members may be on different ones. A value that isn't settled is left out, and the members' own records have further doubts. On 104 measured levels r²SCAN was 14% of the gap off on average, which passed our mark. It missed on 3d metals on a site and in Ge. On 105 measured levels HSE06 was 13% of the gap off on average, which passed our mark. It missed on 3d metals on a site, on interstitials and in Ge. On 98 measured levels DD-RSH-CAM was 16% of the gap off on average, which passed our mark. It missed on 3d metals on a site, on interstitials, in Ge, on single acceptors, on interstitial hydrogen and on 3d metals. The tests of the method as it's run here weren't blind: the calculation, and our rules for which values count, were refined after results on those cases had been seen, though nothing was fitted to them. In earlier blind tests against measurement, all three passed our mark on hydrogen and missed it on single donors, and r²SCAN passed it on 3d metals and missed it on single acceptors. A level in the gap is never negative, so the tally of signs says nothing here."], "members": [{"member": "ZnO (P6_3mc)", "note": "A hydrogen-like model gives it in each method.", "r²SCAN": 0.03, "HSE06": 0.03, "DD-RSH-CAM": 0.03}, {"member": "ZnTe (F-43m)", "note": "It is (+1/−1) in HSE06 and DD-RSH-CAM. It isn't settled in r²SCAN+rVV10.", "HSE06": 0.54, "DD-RSH-CAM": 0.8}, {"member": "ZnSe (F-43m)", "note": "It is (+1/−1) in DD-RSH-CAM. A hydrogen-like model gives it in HSE06. It isn't settled in r²SCAN.", "HSE06": 0.02, "DD-RSH-CAM": 0.09}, {"member": "MgZn7Se8 (F-43m)", "note": "It is (+1/−1) in DD-RSH-CAM. A hydrogen-like model gives it in HSE06. It isn't settled in r²SCAN.", "HSE06": 0.02, "DD-RSH-CAM": 0.16}, {"member": "Zn2SnO4 (P4_122)", "note": "A hydrogen-like model gives it in each method.", "r²SCAN": 0.03, "HSE06": 0.03, "DD-RSH-CAM": 0.03}, {"member": "MgZn3Se4 (P-43m)", "note": "It is (+1/−1) in DD-RSH-CAM. A hydrogen-like model gives it in HSE06. It isn't settled in r²SCAN.", "HSE06": 0.03, "DD-RSH-CAM": 0.22}, {"member": "Zn4SeS3 (P-43m)", "note": "It is (+1/−1) in DD-RSH-CAM. It isn't settled in r²SCAN and HSE06.", "DD-RSH-CAM": 0.33}, {"member": "MgZnSe2 (P-4m2)", "note": "It is (+1/−1) in DD-RSH-CAM. It isn't settled in r²SCAN+rVV10 and HSE06.", "DD-RSH-CAM": 0.42}, {"member": "MgZnO2 (Pmc2_1)", "note": "A hydrogen-like model gives it in each method.", "r²SCAN": 0.08, "HSE06": 0.08, "DD-RSH-CAM": 0.08}, {"member": "ZnS (F-43m)", "note": "It is (+1/−1) in DD-RSH-CAM. It isn't settled in r²SCAN and HSE06.", "DD-RSH-CAM": 0.32}], "agreement": {"margin": 0.05, "all methods": {"on_each_member's_sign": {"agree": 2, "disagree": 0, "too_close_to_tell": 5}, "on_each_pair's_order": {"agree": 6, "disagree": 1, "too_close_to_tell": 14}}, "HSE06 against DD-RSH-CAM": {"on_each_member's_sign": {"agree": 2, "disagree": 0, "too_close_to_tell": 5}, "on_each_pair's_order": {"agree": 6, "disagree": 1, "too_close_to_tell": 14}, "mean_difference": -0.0943, "mean_absolute_difference_as_percent_of_the_mean_size": 46.8, "mean_absolute_difference_in_changes_between_members_as_percent_of_their_mean_size": 46.9}, "r²SCAN against DD-RSH-CAM": {"on_each_member's_sign": {"agree": 1, "disagree": 0, "too_close_to_tell": 2}, "on_each_pair's_order": {"agree": 0, "disagree": 0, "too_close_to_tell": 3}, "mean_difference": 0.0, "mean_absolute_difference_as_percent_of_the_mean_size": null, "mean_absolute_difference_in_changes_between_members_as_percent_of_their_mean_size": null}}}, {"quantity": "the acceptor level, at which it turns negative, in eV above the valence-band top", "methods_and_checks": ["Each member is one guest atom in a supercell at one k-point, corrected for the cell's size, and usually by a larger cell in r²SCAN, which in narrow gaps has four. With VASP its structures were searched for in PBEsol and relaxed in r²SCAN, with rVV10 where that is named. The hybrids HSE06 and DD-RSH-CAM, in our DFT code, start mainly from those and from each other's, and r²SCAN's levels are set against HSE06's band edges, so the three aren't independent. Spin–orbit coupling is left out. Where an element has several sites, members may be on different ones. A value that isn't settled is left out, and the members' own records have further doubts. On 104 measured levels r²SCAN was 14% of the gap off on average, which passed our mark. It missed on 3d metals on a site and in Ge. On 105 measured levels HSE06 was 13% of the gap off on average, which passed our mark. It missed on 3d metals on a site, on interstitials and in Ge. On 98 measured levels DD-RSH-CAM was 16% of the gap off on average, which passed our mark. It missed on 3d metals on a site, on interstitials, in Ge, on single acceptors, on interstitial hydrogen and on 3d metals. The tests of the method as it's run here weren't blind: the calculation, and our rules for which values count, were refined after results on those cases had been seen, though nothing was fitted to them. In earlier blind tests against measurement, all three passed our mark on hydrogen and missed it on single donors, and r²SCAN passed it on 3d metals and missed it on single acceptors. A level in the gap is never negative, so the tally of signs says nothing here."], "members": [{"member": "ZnO (P6_3mc)", "note": "None is counted, though there may be one, in each method."}, {"member": "ZnTe (F-43m)", "note": "It is (+1/−1) in HSE06 and DD-RSH-CAM. It isn't settled in r²SCAN+rVV10.", "HSE06": 1.79, "DD-RSH-CAM": 2.01}, {"member": "ZnSe (F-43m)", "note": "It is (+1/−1) in DD-RSH-CAM. None is counted, though there may be one, in r²SCAN and HSE06.", "DD-RSH-CAM": 2.99}, {"member": "MgZn7Se8 (F-43m)", "note": "It is (+1/−1) in DD-RSH-CAM. None is counted, though there may be one, in r²SCAN and HSE06.", "DD-RSH-CAM": 3.04}, {"member": "Zn2SnO4 (P4_122)", "note": "None is counted, though there may be one, in each method."}, {"member": "MgZn3Se4 (P-43m)", "note": "It is (+1/−1) in DD-RSH-CAM. None is counted, though there may be one, in r²SCAN and HSE06.", "DD-RSH-CAM": 3.15}, {"member": "Zn4SeS3 (P-43m)", "note": "It is (+1/−1) in DD-RSH-CAM. It isn't settled in r²SCAN and HSE06.", "DD-RSH-CAM": 3.37}, {"member": "MgZnSe2 (P-4m2)", "note": "It is (+1/−1) in DD-RSH-CAM. None is counted, though there may be one, in r²SCAN+rVV10. It isn't settled in HSE06.", "DD-RSH-CAM": 3.33}, {"member": "MgZnO2 (Pmc2_1)", "note": "None was found in each method."}, {"member": "ZnS (F-43m)", "note": "It is (+1/−1) in DD-RSH-CAM. It isn't settled in r²SCAN and HSE06.", "DD-RSH-CAM": 3.77}]}, {"quantity": "formation energy from the elements at 0 K, with the Fermi level in mid-gap, in eV", "methods_and_checks": ["The guest comes from its element at 0 K, and any atom that it replaces returns to its own, so no compound limits their chemical potentials. The Fermi level is in the middle of HSE06's gap, and each method has its own lowest charge there. The elements have r²SCAN's structures and magnetic orders in each method, but for weak moments and moves worth under 0.05 eV, and any change that r²SCAN found in a larger supercell is added in each. Unless it's noted otherwise, the r²SCAN and rev-vdW-DF2 values are VASP's, shifted by our DFT code's difference from it on single points in r²SCAN. The HSE06 value comes from the same code and supercells as its levels, with no dispersion forces. The rev-vdW-DF2 value comes from single points in VASP on r²SCAN's structures and spins, at each charge within 0.5 eV of the lowest in r²SCAN. HSE06's and rev-vdW-DF2's formation energies haven't been checked against measurements."], "members": [{"member": "ZnO (P6_3mc)", "r²SCAN": -1.8, "HSE06": -1.84, "rev-vdW-DF2": -1.79}, {"member": "ZnTe (F-43m)", "HSE06": 0.84}, {"member": "ZnSe (F-43m)", "r²SCAN": 0.38, "HSE06": 0.36, "rev-vdW-DF2": 0.32}, {"member": "MgZn7Se8 (F-43m)", "r²SCAN": 0.36, "HSE06": 0.35, "rev-vdW-DF2": 0.33}, {"member": "Zn2SnO4 (P4_122)", "r²SCAN": -1.95, "HSE06": -1.94, "rev-vdW-DF2": -1.96}, {"member": "MgZn3Se4 (P-43m)", "r²SCAN": 0.31, "HSE06": 0.3, "rev-vdW-DF2": 0.26}, {"member": "Zn4SeS3 (P-43m)", "r²SCAN": 0.43, "HSE06": 0.4, "rev-vdW-DF2": 0.4}, {"member": "MgZnSe2 (P-4m2)", "r²SCAN+rVV10": 0.3, "HSE06": 0.32, "rev-vdW-DF2": 0.27}, {"member": "MgZnO2 (Pmc2_1)", "r²SCAN": -1.67, "HSE06": -1.68, "rev-vdW-DF2": -1.65}, {"member": "ZnS (F-43m)", "r²SCAN": 0.47, "HSE06": 0.44, "rev-vdW-DF2": 0.45}], "agreement": {"margin": 0.1, "all methods": {"on_each_member's_sign": {"agree": 9, "disagree": 0}, "on_each_pair's_order": {"agree": 22, "disagree": 0, "too_close_to_tell": 14}}, "rev-vdW-DF2 against HSE06": {"on_each_member's_sign": {"agree": 9, "disagree": 0}, "on_each_pair's_order": {"agree": 22, "disagree": 0, "too_close_to_tell": 14}, "mean_difference": -0.00889, "mean_absolute_difference_as_percent_of_the_mean_size": 3.4, "mean_absolute_difference_in_changes_between_members_as_percent_of_their_mean_size": 3.6}, "r²SCAN against HSE06": {"on_each_member's_sign": {"agree": 8, "disagree": 0}, "on_each_pair's_order": {"agree": 18, "disagree": 0, "too_close_to_tell": 10}, "mean_difference": 0.0175, "mean_absolute_difference_as_percent_of_the_mean_size": 2.2, "mean_absolute_difference_in_changes_between_members_as_percent_of_their_mean_size": 1.5}}}]}